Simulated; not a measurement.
{"series": "Loss of CH2SiMe3 from M(CH2SiMe3)Cl2 as a radical, in the gas", "what_changes": "the central atom, M", "about": "These values are gathered from the members' own records, and the series may have further members that aren't given here. A pair of members is compared in the methods that have both. The methods disagree on it if two put it in opposite orders, each by more than any stated margin, and it's otherwise too close to tell if one is within that margin. Signs are counted likewise. A percentage is null where the mean size is within the margin. Agreement between methods doesn't show that they're right.", "quantities": [{"quantity": "the reaction's enthalpy at 298 K, in kJ/mol", "methods_and_checks": ["Single points, in Gaussian bases, on PBE0-D3(BJ) structures, with shared vibrational and spin–orbit terms. CCSD(T) is in a triple-zeta basis, with MP2's correction to quadruple zeta. A member may never have been made. The check that follows covers only the members that are marked as within it. On 36 measured main-group bond enthalpies (nearly all to H, halogens or alkyls, and none of them to Ga or In), ωB97M-V is off by a mean of 10 kJ/mol (3.1%), and passes the marks that were set beforehand."], "members": [{"member": "B(CH2SiMe3)Cl2", "ωB97M-V": 462.8, "PBE0-D3(BJ)": 443.3, "r²SCAN-D4": 420.0, "ωB97M(2)": 460.4, "CCSD(T)": 449.5}, {"member": "Al(CH2SiMe3)Cl2", "ωB97M-V": 367.7, "PBE0-D3(BJ)": 346.5, "r²SCAN-D4": 332.0, "ωB97M(2)": 362.1, "CCSD(T)": 357.1}, {"member": "Ga(CH2SiMe3)Cl2", "ωB97M-V": 322.3, "PBE0-D3(BJ)": 313.6, "r²SCAN-D4": 298.9, "ωB97M(2)": 329.4, "CCSD(T)": 329.7}, {"member": "In(CH2SiMe3)Cl2", "ωB97M-V": 273.6, "PBE0-D3(BJ)": 260.9, "r²SCAN-D4": 244.6, "ωB97M(2)": 277.1, "CCSD(T)": 273.6}], "agreement": {"margin": 4.0, "all methods": {"on_each_member's_sign": {"agree": 4, "disagree": 0}, "on_each_pair's_order": {"agree": 6, "disagree": 0}}, "PBE0-D3(BJ) against ωB97M-V": {"on_each_member's_sign": {"agree": 4, "disagree": 0}, "on_each_pair's_order": {"agree": 6, "disagree": 0}, "mean_difference": -15.5, "mean_absolute_difference_as_percent_of_the_mean_size": 4.4, "mean_absolute_difference_in_changes_between_members_as_percent_of_their_mean_size": 7.2}, "r²SCAN-D4 against ωB97M-V": {"on_each_member's_sign": {"agree": 4, "disagree": 0}, "on_each_pair's_order": {"agree": 6, "disagree": 0}, "mean_difference": -32.7, "mean_absolute_difference_as_percent_of_the_mean_size": 9.2, "mean_absolute_difference_in_changes_between_members_as_percent_of_their_mean_size": 10.6}, "ωB97M(2) against ωB97M-V": {"on_each_member's_sign": {"agree": 4, "disagree": 0}, "on_each_pair's_order": {"agree": 6, "disagree": 0}, "mean_difference": 0.65, "mean_absolute_difference_as_percent_of_the_mean_size": 1.3, "mean_absolute_difference_in_changes_between_members_as_percent_of_their_mean_size": 7.2}, "CCSD(T) against ωB97M-V": {"on_each_member's_sign": {"agree": 4, "disagree": 0}, "on_each_pair's_order": {"agree": 6, "disagree": 0}, "mean_difference": -4.12, "mean_absolute_difference_as_percent_of_the_mean_size": 2.2, "mean_absolute_difference_in_changes_between_members_as_percent_of_their_mean_size": 11.9}}}, {"quantity": "the length of the bond that breaks, in Å", "methods_and_checks": ["Relaxed in PBE0-D3(BJ), in the DFT code. On 33 measured gas-phase bond lengths, PBE0-D3(BJ) is off by a mean of 0.009 Å (0.5%), and passes the marks that were set beforehand."], "members": [{"member": "B(CH2SiMe3)Cl2", "PBE0-D3(BJ)": 1.528}, {"member": "Al(CH2SiMe3)Cl2", "PBE0-D3(BJ)": 1.915}, {"member": "Ga(CH2SiMe3)Cl2", "PBE0-D3(BJ)": 1.921}, {"member": "In(CH2SiMe3)Cl2", "PBE0-D3(BJ)": 2.124}]}]}